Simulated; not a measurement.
{"formula": "V3(P2O7)2", "space_group": "P-1", "property": "Bader charges", "method": {"name": "r²SCAN+U+rVV10 (U = 1 eV on V), with Bader's analysis of the density", "program": "our DFT code", "known_error": "In our tests on over 100 crystals, our DFT code's and VASP's mean charges of an element differed by 0.01 e in the median, and by about 0.3 e at most, in perchlorates, where our DFT code's match a calculation with all the electrons."}, "notes": ["Sites are numbered by element in the order of the structure's list, and are given only where an element's atoms differ by 0.05 e or more.", "A Bader charge is not an oxidation state: in a salt it's usually smaller, and in an alloy it also counts how the atoms share the space.", "Our own script averages the atoms' charges, and gives any maximum of the density on a bond between two like atoms of a non-metal or metalloid to those atoms.", "The remaining notes are on the crystal's structure and ground state.", "In our tests on oxides, the gap in r²SCAN with a U missed measured ones by 0.5 eV on average, and was about as often too wide as too narrow.", "r²SCAN+U+rVV10 can choose the wrong magnetic order, or give one to a crystal that really has none."], "caution": "The crystal's structure or ground state is in some doubt; see the notes after the results.", "values": {"mean_charges_e": {"V": 1.89, "P": 3.89, "O": -1.52}, "charges_of_unlike_sites_e": {"V1": 2.09, "V2": 1.6, "V3": 1.98, "O1": -1.44, "O2": -1.49, "O3": -1.53, "O4": -1.56, "O5": -1.53, "O6": -1.52, "O7": -1.42, "O8": -1.41, "O9": -1.5, "O10": -1.54, "O11": -1.49, "O12": -1.61, "O13": -1.53, "O14": -1.63}, "mean_basin_volumes_Å3": {"V": 9.2, "P": 2.8, "O": 14.0}}, "structure": {"cell": {"a": 5.168, "b": 6.482, "c": 14.942, "alpha": 83.96, "beta": 79.67, "gamma": 73.89}, "sites": [["V", "2i", -0.047, 0.1833, 0.335], ["V", "2i", 0.1474, 0.799, 0.0866], ["V", "2i", 0.2836, 0.4319, 0.818], ["P", "2i", 0.1089, 0.6557, 0.3044], ["P", "2i", 0.2684, 0.2962, 0.0395], ["P", "2i", 0.4264, 0.8973, 0.8121], ["P", "2i", 0.3347, 0.3203, 0.4475], ["O", "2i", 0.0783, 0.4841, 0.7161], ["O", "2i", -0.0434, 0.8745, 0.3318], ["O", "2i", 0.0845, 0.4886, 0.092], ["O", "2i", 0.1176, 0.1285, 0.0359], ["O", "2i", 0.2418, 0.1228, 0.8321], ["O", "2i", 0.2678, 0.7567, 0.7818], ["O", "2i", 0.3677, 0.7946, 0.5842], ["O", "2i", 0.1671, 0.1784, 0.4225], ["O", "2i", 0.2622, 0.3991, 0.5391], ["O", "2i", 0.2987, 0.1106, 0.2394], ["O", "2i", 0.311, 0.6706, 0.2123], ["O", "2i", 0.2997, 0.5248, 0.3695], ["O", "2i", 0.4115, 0.3615, 0.9464], ["O", "2i", 0.4697, 0.7978, 0.9134]], "relaxed_in": "r²SCAN+U+rVV10 (U = 1 eV on V)", "starting_structure": "a calculated one from the Materials Project"}, "ground_state": {"method": "r²SCAN+U+rVV10", "program": "our DFT code", "energy_above_hull_meV_per_atom": 94, "magnetic_order": "antiferromagnetic", "kind_of_order_is_decided_in_this_method": false}, "notes_on_the_results": {"notes": ["The remaining notes are on the crystal's structure and ground state.", "The crystal's relaxation moved far from the starting structure.", "Another structure of this formula, one built by analogy with a form of Mn₃P₄O₁₄, in space group P-1 too but with its atoms arranged differently, lies 5 meV per atom below the crystal.", "The magnetic order is undecided, since the lowest states are too close to rank with confidence."]}, "run_times": {"this_property": ["Our DFT code, r²SCAN+U+rVV10 single point with Bader charges (42 atoms, 216 k-points, spin-polarised): 12 min on 16 vCPUs (AMD EPYC)."]}}